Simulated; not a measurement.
{"formula": "Mg3Ga", "space_group": "Pm-3m", "property": "orbital make-up of the electronic states", "method": {"name": "r²SCAN, with Löwdin's projections of the states", "program": "our DFT code", "known_error": "In our tests on 61 crystals, our DFT code and VASP agreed within 0.05 eV on a centre and 1 point on a share nine times in ten, but another choice of orbitals often changes a share by 10 to 60% of itself, and typically moves a centre by 0.1 eV, or by 0.3 for an early metal's d and 0.7 for a metal's p."}, "notes": ["Our DFT code projects the states on free atoms' orbitals, made orthogonal by Löwdin's method, and our own script averages over energy, so counts and shares are approximate.", "A shell's centre is the mean energy of the middle 80% of its filled states, over all its element's atoms, and its marks are the means around their 10% and 90% points. Its count includes its share of the bonds, so a formally empty shell has one too.", "Energies are from the Fermi level, and states are counted down to −17 eV. A shell may have gaps between its marks, so its centre is a mean and needn't be a level. Weight in a distant band can pull a mark far out, and the centre too.", "Densities of states are of both spins, and are converged to about 5%, except beside narrow peaks and in dips. Those at the Fermi level are averaged over about 0.1 eV, so beside a steep edge they take in its tail."], "caution": "Some of these results are doubtful; see the notes after them.", "values": {"filled_shells": {"Ga 4s": {"electrons_per_atom": 1.7, "centre_eV": -6.1, "lower_mark_eV": -8.1, "upper_mark_eV": -2.3}, "Ga 4p": {"electrons_per_atom": 3.5, "centre_eV": -2.44, "lower_mark_eV": -5.2, "upper_mark_eV": -0.5}}, "states_at_the_fermi_level_per_eV_per_atom": 0.37, "mean_states_per_eV_per_atom_in_ranges_from_the_fermi_level": {"−1.5 to 0 eV": 0.36, "−0.3 to 0 eV": 0.35, "0 to 0.3 eV": 0.37, "0 to 1.5 eV": 0.34}, "shares_at_the_fermi_level_percent": {"Ga 4p": 46, "Ga 4s": 4, "the rest": 51}, "states_at_the_fermi_level_per_eV_per_atom_of_its_element": {"Ga 4s": 0.052, "Ga 4p": 0.67}}, "structure": {"cell": {"a": 4.314}, "sites": [["Mg", "3c", 0, 0.5, 0.5], ["Ga", "1a", 0, 0, 0]], "relaxed_in": "r²SCAN", "starting_structure": "a calculated one from the Materials Project"}, "ground_state": {"method": "r²SCAN", "program": "our DFT code", "energy_above_hull_meV_per_atom": 45, "magnetic_order": "none"}, "notes_on_the_results": {"notes": ["Within 1.5 eV of the Fermi level the density of states, per eV and atom and averaged over about 0.1 eV, is highest (0.39) at +0.80 eV. Within 1.5 eV of the Fermi level it is lowest (0.23) at +1.45 eV.", "The rest of the states lies in shells that aren't named, such as most elements' outer s, or in no orbital, as between the atoms. At the Fermi level it is so large that the named shells are a poor description. Most metals' empty p shells aren't projected on, so their neighbours' counts and shares take in part of that weight.", "The remaining notes are on the crystal's structure and ground state.", "Another structure of this formula, one built by analogy with a form of Mg₃In, in space group R-3m, lies 9 meV per atom below the crystal."]}, "run_times": {"this_property": ["Our DFT code, r²SCAN single point with density of states (4 atoms, 8×8×8 k-mesh, 15×15×15 k-mesh for the density of states): 11 s on 4 vCPUs (Intel Xeon)."]}}